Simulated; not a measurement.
{"formula": "In5P3S3", "space_group": "Pmm2", "property": "phonon spectrum", "method": {"name": "harmonic phonons by finite displacements in r²SCAN+rVV10", "program": "The DFT code for the forces and phonopy 4.13 for the interpolation, with our own scripts for the force constants and sums", "known_error": "In our tests of r²SCAN on insulators without moments, the highest optical frequency at Γ, without any longitudinal shift, was typically 1.3% from the measured one (91 crystals) and the entropy at 298 K 1.2% (62), with nine in ten within about 6 and 4%, but one soft polar mode was 30% too low."}, "notes": ["The force constants are from frozen waves at 8 distinct wavevectors, on a superlattice that is at least 8 Å across.", "The LO–TO splitting is from Born charges and ε∞ found by perturbation theory with r²SCAN.", "The optical frequencies at Γ are without the shift of the longitudinal modes.", "The sums over the modes are given whether or not the crystal survives to each temperature, and leave out anharmonicity and thermal expansion.", "An instability between the calculated wavevectors could be missed, as could a weak one to a uniform strain.", "The Debye temperature is that of a Debye spectrum with the same mean frequency, and can lie far from the usual one, which rests on the sound waves.", "The dispersion's lines are in the reciprocal axes of the conventional cell, and run from Γ up to the wave that doubles the primitive cell. A point with * is interpolated, which is least sure for the lowest branches, and can make a real mode imaginary. At ζ = 0 the longitudinal modes have their shift for that direction. On a superlattice under 10 Å across, a low mode with * can be off by half or more, as one was in our test of HfVGe. Here the interpolation may well make the lowest modes too soft.", "Wavevectors q are in the reciprocal axes of the conventional cell.", "The remaining notes are on the crystal's structure and ground state.", "The gap in r²SCAN+rVV10 is typically 20 to 30% too narrow, by our tests."], "caution": "Some of these results are doubtful; see the notes after them.", "structure": {"cell": {"a": 4.084, "b": 12.206, "c": 5.789}, "sites": [["In", "1a", 0, 0, 0], ["In", "2g", 0, 0.3456, 0.0117], ["In", "2h", 0.5, 0.1722, 0.5046], ["P", "1c", 0.5, 0, 0.2577], ["P", "2g", 0, 0.174, 0.761], ["S", "1b", 0, 0.5, 0.7552], ["S", "2h", 0.5, 0.3451, 0.2736]], "relaxed_in": "r²SCAN+rVV10", "starting_structure": "a calculated one, made by putting other elements into a structure from the Materials Project or the Crystallography Open Database and relaxing it with the learned potential PET-OMat"}, "values": {"has_imaginary_modes": null, "highest_frequency_cm-1": 380, "optical_frequencies_at_gamma_cm-1": [36, 46, 51, 55, 66, 66, 68, 75, 98, 99, 110, 134, 169, 213, 216, 253, 253, 293, 304, 312, 317, 321, 322, 323, 327, 328, 328, 342, 351, 370], "highest_longitudinal_frequency_at_gamma_cm-1": 380, "frequencies_at_zone_boundary_cm-1": {"q = (0, 1/2, 0)": [10, 21, 31, 42, 46, 48, 57, 65, 66, 71, 79, 82, 101, 108, 139, 167, 215, 217, 253, 254, 303, 309, 312, 318, 320, 323, 324, 327, 327, 343, 349, 351, 380], "q = (0, 0, 1/2)": [42, 43, 46, 46, 47, 51, 56, 57, 61, 61, 81, 82, 93, 140, 144, 155, 215, 217, 254, 255, 300, 309, 312, 317, 322, 323, 324, 326, 337, 338, 341, 345, 362], "q = (0, 1/2, 1/2)": [42, 43, 46, 46, 46, 57, 59, 59, 59, 62, 79, 86, 95, 130, 141, 160, 215, 218, 254, 255, 301, 308, 314, 317, 322, 322, 323, 323, 336, 339, 344, 345, 362], "q = (1/2, 0, 1/2)": [46, 51, 54, 56, 65, 74, 75, 87, 94, 102, 103, 105, 114, 159, 161, 166, 214, 218, 280, 282, 298, 304, 308, 314, 320, 321, 327, 328, 330, 344, 350, 352, 356], "q = (1/2, 0, 0)": [53, 60, 63, 64, 69, 72, 72, 83, 84, 95, 96, 102, 110, 156, 158, 169, 218, 222, 288, 292, 298, 304, 311, 319, 319, 321, 325, 326, 334, 342, 347, 351, 354], "q = (1/2, 1/2, 1/2)": [55, 58, 58, 61, 69, 71, 75, 78, 91, 99, 102, 107, 115, 159, 161, 162, 215, 218, 278, 283, 299, 304, 308, 314, 314, 324, 327, 329, 336, 344, 350, 351, 355], "q = (1/2, 1/2, 0)": [60, 61, 64, 67, 68, 71, 73, 84, 85, 94, 97, 101, 109, 147, 157, 174, 220, 220, 287, 292, 299, 303, 307, 318, 321, 324, 325, 326, 336, 342, 345, 350, 355]}, "dispersion_cm-1": {"(ζ, 0, 0)": {"ζ = 0": [0, 0, 0, 36, 51, 52, 58, 66, 66, 68, 75, 98, 99, 111, 134, 169, 213, 216, 253, 274, 293, 304, 317, 321, 322, 323, 325, 327, 328, 342, 345, 351, 370], "ζ = 1/4*": [29, 41, 43, 55, 65, 68, 70, 75, 84, 89, 92, 95, 108, 122, 150, 165, 213, 216, 274, 285, 296, 306, 315, 316, 318, 322, 324, 329, 335, 339, 348, 348, 361], "ζ = 1/2": [53, 60, 63, 64, 69, 72, 72, 83, 84, 95, 96, 102, 110, 156, 158, 169, 218, 222, 288, 292, 298, 304, 311, 319, 319, 321, 325, 326, 334, 342, 347, 351, 354]}, "(0, ζ, 0)": {"ζ = 0": [0, 0, 0, 36, 46, 51, 55, 66, 66, 69, 75, 98, 100, 111, 134, 169, 216, 216, 253, 253, 304, 310, 313, 317, 321, 322, 323, 327, 327, 341, 350, 351, 380], "ζ = 1/4*": [7, 14, 28, 33, 47, 49, 56, 65, 66, 69, 77, 91, 101, 109, 137, 168, 215, 217, 253, 253, 303, 309, 313, 316, 321, 323, 323, 327, 327, 342, 350, 351, 380], "ζ = 1/2": [10, 21, 31, 42, 46, 48, 57, 65, 66, 71, 79, 82, 101, 108, 139, 167, 215, 217, 253, 254, 303, 309, 312, 318, 320, 323, 324, 327, 327, 343, 349, 351, 380]}, "(0, 0, ζ)": {"ζ = 0": [0, 0, 0, 36, 46, 51, 55, 66, 66, 68, 76, 98, 99, 113, 134, 169, 213, 219, 253, 253, 293, 313, 317, 321, 322, 323, 327, 327, 328, 342, 345, 351, 370], "ζ = 1/4*": [21, 34, 40, 45, 49, 51, 53, 57, 62, 65, 68, 90, 103, 121, 147, 162, 214, 217, 254, 254, 297, 313, 314, 314, 322, 323, 326, 327, 330, 340, 344, 350, 366], "ζ = 1/2": [42, 43, 46, 46, 47, 51, 56, 57, 61, 61, 81, 82, 93, 140, 144, 155, 215, 217, 254, 255, 300, 309, 312, 317, 322, 323, 324, 326, 337, 338, 341, 345, 362]}}, "density_of_states": {"bin_width_cm-1": 20, "percent_of_modes": [0, 3, 11, 12, 9, 6, 1, 5, 2, 0, 6, 0, 1, 3, 4, 12, 14, 10, 1]}, "mean_frequency_cm-1": 200, "mean_frequency_by_element_cm-1": {"In": 122, "P": 299, "S": 230}, "debye_temperature_of_the_mean_frequency_K": 383, "widest_gap_cm-1": 38, "branch_groups": [{"branches": 16, "range_cm-1": [0, 174], "kinetic_energy_percent": {"In": 78, "S": 16}}, {"branches": 2, "range_cm-1": [212, 222], "kinetic_energy_percent": {"S": 67, "In": 31}}, {"branches": 15, "range_cm-1": [253, 380], "kinetic_energy_percent": {"P": 53, "S": 34, "In": 13}}], "zero_point_energy_meV_per_atom": 37.2, "vibrational_free_energy_meV_per_atom": {"50 K": 36, "100 K": 31, "200 K": 12, "298 K": -18, "600 K": -150, "1000 K": -385}, "vibrational_entropy_J_per_K_mol_atoms": {"50 K": 5.4, "100 K": 12.7, "200 K": 24.6, "298 K": 33.2, "600 K": 49.8, "1000 K": 62.3}, "isochoric_heat_capacity_J_per_K_mol_atoms": {"50 K": 7.8, "100 K": 13.7, "200 K": 20.3, "298 K": 22.6, "600 K": 24.3, "1000 K": 24.7}, "isochoric_specific_heat_at_298_K_J_per_g_K": 0.326, "mean_on_site_force_constant_N_per_m": {"In": 153, "P": 177, "S": 119}, "rms_displacement_along_one_axis_at_298_K_Å": null, "rms_displacement_along_one_axis_at_0_K_Å": null, "rms_displacement_by_axis_at_298_K_Å": null}, "ground_state": {"method": "r²SCAN+rVV10", "program": "dft", "energy_above_hull_meV_per_atom": 42, "magnetic_order": "none"}, "notes_on_the_results": {"notes": ["No mode is imaginary at the wavevectors that were calculated. Between them the interpolation dips to 9i cm⁻¹ in a few modes, which is probably its own error. Calculated directly at q = (1/8, 1/2, 0), where it gave 4i, the lowest mode is 32 cm⁻¹.", "The zone's boundary is listed only where a wave doubles the cell. The softest mode there has 79% of its kinetic energy on In and 14% on P, and moves the atoms mostly along a.", "The displacements are unsettled and may be far off, and the sums at 50 to 200 K are less sure than the rest, since they rest on the longest waves, which the interpolation makes too soft.", "A mode at Γ or on the zone's boundary is too soft, beside the calculation's noise, to be sure of its frequency or that it's real."]}, "run_times": {"this_property": ["r²SCAN+rVV10 single point, 2 runs (11 atoms): 21 s (96 k-points) and 27 s (144 k-points) on 4 vCPUs (AMD EPYC).", "r²SCAN+rVV10 single point, 100 runs: from 5 s (11 atoms, 96 k-points) to 2.3 min (88 atoms, 18 k-points) on 16 vCPUs, summing to 41 min.", "r²SCAN DFPT permittivity and Born charges with their ground state (11 atoms, 80 k-points, 352-point k-mesh for the density and further k-points of its own for the field's response): 47 s on 16 vCPUs (AMD EPYC 9R45).", "phonopy, phonon spectrum and thermal properties from given force constants (11 atoms): 3 s on 4 vCPUs (AMD EPYC).", "phonopy, phonon density of states from given force constants (11 atoms): 2 s on 4 vCPUs (AMD EPYC).", "phonopy, phonon dispersion from given force constants (11 atoms): 2 s on 4 vCPUs (AMD EPYC).", "Together these used 11 vCPU-hours."]}}